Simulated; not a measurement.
{"property": "migration barrier, by several methods", "host": "CaF2", "host_structure": "fluorite-type", "defect": "interstitial B", "charge": -1, "unpaired_electrons": 2, "definition": "The highest point of the lowest path that was found on which the guest can travel without end in at least one direction, counted from the defect's lowest form (a form is a relaxed local minimum), at a fixed charge and spin. As for diffusion in equilibrium, the path needn't pass through that form, though a guest that starts there has to get out of it first. The guest may take a host atom's site while that atom stays beside it (within 3.3 Å for the lowest form, unless the path has a lower one, and about 4.7 Å on the way, or 0.3 Å more in the larger cell). It leaves out the energy to form the defect, and any trapping at others. That path is r²SCAN's, for travel in all three dimensions. A rough first look in r²SCAN tried the charges +3, +1 and −1. This one was taken as the lowest of those over part of the gap. It needn't be the stable one at a given Fermi level.", "in_every_method": "The structures are r²SCAN's, in fixed supercells on the host's r²SCAN lattice, and the other methods' values are at those. A method shares the doubts of those that it builds on. There is no zero-point, thermal or spin–orbit term, and the two functionals have no added dispersion term. The number of unpaired electrons is held. A charged cell has a uniform background, and no correction, which would nearly cancel in a barrier.", "check_against_measurements": "Only the two functionals were set against measurements of anything like this defect. The search can miss a lower form or path, which no later method would mend, and a measured barrier can include trapping or be along a harder direction.", "methods": [{"method": "r²SCAN", "program": "dft", "how": "Plane-wave PAW DFT, on the host's r²SCAN lattice, with the supercell fixed and all atoms free. Forms were relaxed from many starts and joined by climbing-image elastic bands, in r²SCAN at 420 eV, in 81 sites with one mean-value k-point. The search then went on from its low forms and hops in 324 sites with the Γ point. In all it took 75 relaxations and 46 bands in r²SCAN. r²SCAN's barrier is from single points on the deciding structures, at 520 eV with one mean-value k-point. Those runs were made earlier, and aren't among the times below.", "known_error": "It missed 10 loosely measured barriers of interstitials, most in nitrides, by 0.43 eV on average (at worst 1.15 too low).", "barrier_eV": 1.06}, {"method": "HSE06", "program": "dft", "how": "r²SCAN's value, plus the change from r²SCAN to HSE06 in self-consistent single points, in 81 sites at 520 eV with one mean-value k-point.", "known_error": "With its own structures it did about as well as r²SCAN on those.", "barrier_eV": 1.14}, {"method": "RPA+ on r²SCAN's orbitals", "program": "dft", "how": "r²SCAN's value, plus the change from r²SCAN to exact exchange with random-phase correlation and a local short-range correction, evaluated once on r²SCAN's orbitals. That is for the whole cell of 81 sites at 500 eV, without the cores' correlation, at the one k-point (½, ½, 0).", "known_error": "It wasn't checked on this sort of defect, and was no nearer than r²SCAN to other guests' measured barriers. Another k-point moved its change by up to 0.24 eV in a test with a small gap, and by 0.03 or less in four others.", "barrier_eV": 0.91, "each_run_with_its_scf": ["25.1 minutes on 32 vCPUs, with 24 GiB", "25.9 minutes on 32 vCPUs, with 24 GiB"]}, {"method": "RPA+ on HSE06's orbitals", "program": "dft", "how": "HSE06's value, plus the change from HSE06 to exact exchange with random-phase correlation and a local short-range correction, evaluated once on HSE06's orbitals. That is for the whole cell of 81 sites at 500 eV, without the cores' correlation, at the one k-point (½, ½, 0).", "known_error": "It wasn't checked on this sort of defect, and was no nearer than r²SCAN to other guests' measured barriers. Other k-points moved its change by up to 0.05 eV in five hops in Si and Ge.", "barrier_eV": 0.91, "each_run_with_its_scf": ["33.5 minutes on 32 vCPUs, with 33 GiB", "30.0 minutes on 32 vCPUs, with 34 GiB"]}, {"method": "CCSD(T) embedded in RPA+", "program": "dft", "how": "The value in RPA+ on HSE06's orbitals, plus the change when coupled cluster with singles, doubles and perturbative triples replaces it for 36 electrons on and around 1 B, 2 F and 2 Ca, in the same cell and at the same k-point. It keeps about 8 to 11 virtual natural orbitals for each occupied one, with an MP2 correction for more. The rest of the crystal stays in RPA+.", "known_error": "It wasn't checked on this sort of defect, and was no nearer than r²SCAN to other guests' measured barriers. A larger region or more virtual orbitals moved it by up to 0.03 eV in five simple closed-shell hops.", "barrier_eV": 0.97, "each_run_with_its_scf_and_rpa": ["57.2 minutes on 32 vCPUs, with 34 GiB", "59.2 minutes on 32 vCPUs, with 34 GiB"]}], "warnings_in_those_runs": {"correlation_precision": "With these settings, the correlated method runs partly below double precision."}, "structures": {"about": "r²SCAN's places in the smaller cell, in Å, of the atoms near the change, at the minimum and then at the saddle, where like atoms are paired by nearness. The saddle needn't lie beside the minimum, so the arrows needn't show a single hop, and an atom's periodic image may be nearer to the guest than the place that is shown. A star marks CCSD(T)'s region.", "unit_cell_ang": [[5.439, 0.0, 0.0], [0.0, 5.439, 0.0], [0.0, 0.0, 5.439]], "supercell_ang": [[0.0, 8.158, 8.158], [8.158, 0.0, 8.158], [8.158, 8.158, 0.0]], "atoms": ["B* 0.00 0.00 0.00 → -0.04 -0.75 0.04", "F* 0.86 0.86 -0.85 → 1.06 1.02 -1.06", "F* -0.06 -2.96 0.06 → -0.24 -2.79 0.24", "Ca* 1.35 -1.52 -1.35 → 1.57 -1.33 -1.57", "Ca* -1.41 -1.41 1.41 → -1.65 -1.47 1.65", "Ca -1.52 1.35 -1.35 → -1.31 1.21 -1.30", "Ca 1.35 1.35 1.52 → 1.30 1.21 1.31", "F -0.12 -0.12 -2.86 → -0.05 -0.14 -2.93", "F 2.87 -0.12 0.11 → 2.93 -0.14 0.05", "F -0.12 2.87 0.12 → -0.17 2.73 0.17", "F -2.96 -0.06 0.06 → -2.91 -0.08 0.15", "F -0.06 -0.06 2.96 → -0.15 -0.07 2.91"]}, "run_times": ["r²SCAN single point, in the DFT code, 2 runs (82 atoms): 17 to 18 s each on 16 vCPUs (AMD EPYC).", "HSE06 single point, in the DFT code, 2 runs (82 atoms): 77 to 82 s each on 16 vCPUs (AMD EPYC).", "RPA+ single point on r²SCAN's orbitals, in the DFT code, 2 runs (82 atoms): 1,506 to 1,556 s each on 32 vCPUs (AMD EPYC).", "RPA+ single point on HSE06's orbitals, in the DFT code, 2 runs (82 atoms): 1,801 to 2,014 s each on 32 vCPUs (AMD EPYC).", "CCSD(T) within RPA+ single point on HSE06's orbitals, in the DFT code, 2 runs (82 atoms): 3,431 to 3,554 s each on 32 vCPUs (AMD EPYC)."]}